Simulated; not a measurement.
{"formula": "Ca8RuIn2", "space_group": "C2/m", "property": "Bader charges", "method": {"name": "r²SCAN, with Bader's analysis of the density", "program": "our DFT code", "known_error": "In our tests on over 100 crystals, our DFT code's and VASP's mean charges of an element differed by 0.01 e in the median, and by about 0.3 e at most, in perchlorates, where our DFT code's match a calculation with all the electrons."}, "notes": ["Sites are numbered by element in the order of the structure's list, and are given only where an element's atoms differ by 0.05 e or more.", "A Bader charge is not an oxidation state: in a salt it's usually smaller, and in an alloy it also counts how the atoms share the space.", "Our own script averages the atoms' charges, and gives any maximum of the density on a bond between two like atoms of a non-metal or metalloid to those atoms.", "The remaining notes are on the crystal's structure and ground state.", "r²SCAN can give a metal moments that are too large, or that the real one lacks, and can choose the wrong order."], "caution": "Some of these results are doubtful; see the notes after them.", "structure": {"cell": {"a": 18.412, "b": 5.499, "c": 7.234, "beta": 110.47}, "sites": [["Ca", "4i", 0.0964, 0, 0.4084], ["Ca", "4i", 0.1483, 0, 0.9425], ["Ca", "4i", 0.2958, 0, 0.7226], ["Ca", "4i", 0.4814, 0, 0.2087], ["Ru", "2a", 0, 0, 0], ["In", "4i", 0.3214, 0, 0.3035]], "relaxed_in": "r²SCAN", "starting_structure": "a calculated one from the Alexandria database"}, "values": {"mean_charges_e": null}, "ground_state": {"method": "r²SCAN", "program": "our DFT code", "energy_above_hull_meV_per_atom": 67, "magnetic_order": "antiferromagnetic"}, "notes_on_the_results": {"notes": ["A run for this analysis departs from the ground state's: a moment differs by 0.59 μB. So one of the two isn't converged, or they are in different states. For that reason its figures, which follow, don't count as the crystal's values.", "Bader charges, in e, as each element's mean: Ca +1.18, Ru −3.66 and In −2.88.", "Where an element's atoms differ, their charges by site are: Ca1 +1.14, Ca2 +1.19, Ca3 +1.21 and Ca4 +1.17.", "The atoms' regions have mean volumes, in Å³, of: Ca 18.4, Ru 64.3 and In 65.6.", "The remaining notes are on the crystal's structure and ground state.", "In its magnetic order, a distortion strains the crystal by up to 0.3%, which is averaged out in the structure that is given.", "The ground state leaves out spin–orbit coupling, which is strong on Ru, and can change or remove the moments, and with them the order and any gap."]}, "run_times": {"this_property": ["Our DFT code, r²SCAN single point with Bader charges, 2 runs (22 atoms, 150 k-points, spin-polarised): 8.0 to 9.4 min each on 16 vCPUs (Intel Xeon)."]}}